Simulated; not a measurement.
{"film": "W", "face": "W(110)", "precursor": "WOF4", "co_reactants": ["H2"], "about": "A calculated cycle of thermal atomic layer deposition (ALD), in growth on one face of the film itself, so it says nothing of nucleation on another material. Its values are calculated, and use a measurement only where they say so. The precursor and the process may never have been tried, and volatility wasn't calculated. * marks an adsorbed species, (g) a gas and (s) a solid. Formulas show which atoms are joined, and no multiple bonds.", "caveat": "In rev-vdW-DF2's tests of this slab with Cl, CO and an adatom, a finer k-mesh than the energies' moved an energy of adsorption by up to 0.04 eV (2.1%), a wider cell (where the site was the same) by 0.010 eV (0.5%), and more held layers by 0.02 eV (0.8%), where the percentages are of those energies' mean size.", "series": ["Thermal ALD on W(110) with H2, in which the metal's precursor changes", "Thermal ALD on W(110) from WOF4, in which the co-reactant changes", "Thermal ALD from WOF4 and H2, in which the film or its face changes"], "conditions": "WOF4 at 10 Pa for 2 s, then H2 at 100 Pa for 10 s, each followed by 5 s in vacuum.", "method": {"slab": "The slab was cut from the crystal at rev-vdW-DF2's lattice (a = 3.172 Å), and is 6.7 Å thick, with its lowest 50% of atoms held.", "dft": "Plane-wave PAW DFT in our DFT code. Each adsorbed fragment and each step was calculated alone on a slab about 11 to 14 Å wide. Learned potentials proposed poses and paths, and rev-vdW-DF2 gave the structures and the adsorbates' harmonic vibrations. r²SCAN+rVV10, optB88-vdW and RPBE are single points on those. optB88-vdW is close kin to rev-vdW-DF2, so their agreement shows little. RPBE has no dispersion, and can leave a molecule unbound on those structures, which acts as a false barrier to its landing, so its kinetics means little for bulky precursors.", "network": "The steps were listed by rule: the loss of each ligand, the scissions of small fragments, chosen transfers of H and of ligands, and the ways to volatile products. A step outside that list may be faster. A metal complex or silane that any of our cycles doses is taken only in the pose in which it lands, even where a step makes it on the face. Some have a form that is lower by 0.2 to about 2 eV, so such a step can be far too slow.", "rates": "Harmonic transition-state theory, on the adsorbates' own modes less a saddle's lowest, with those under 50 cm⁻¹ raised to that, and ideal gases with their full entropy. There's no tunnelling, and equivalent paths count once. Diffusion and a molecule's landing in its adsorbed state are assumed to have no barrier. An atom joins or leaves a solid, with no barrier, as a bare adatom. On a flat face a lone one usually lies well above the solid, so the last ligand may leave more easily at a real step or island. A metal atom can also do so with one of the face's O, as at a kink, and in a further run with one halogen. Either can give etching, which may or may not be real. Where DFT's layers of a compound film's own elements, or of Al or Zn, gather into islands, atoms also pass straight between those and the solids, which can speed etching as well as growth, though a step's values are a lone adatom's. Other atoms first have to leave theirs.", "simulation": "Our own mean-field rate equations, with 15 sites a nm² and nothing fitted to measurements, ran from the clean face for up to 100 cycles. Residues can go on building up for thousands, so even a growth that isn't marked as still changing may later fall, or stop. By-products never return, one with a metal, Si or B but no C or H leaves no faster than its vapour pressure in that functional allows (where it isn't also a reactant, and the calculated solids and 100 Pa of O2 can make it up; RPBE's is often many powers of ten above the others', and can give false etching), and the face keeps its structure. In a cycle, residues stay on top and block the face, and a solid that their chemical potentials favour is only noted. The precursor was also run by itself, on the steps that all its cycles on this face share, and once more with its metal's carbides, nitrides, oxides and phosphides free to grow and one atomic layer of the film within reach. Any carbon of its own can also become graphite, with no barrier, in a third such run, and in no other. In those three its own O, and its N except on a nitride, are crowded as its other fragments are. No other solid has a surface of its own, so the model can miss the growth of an oxide that ends a real window. The cycles ended sooner only where they repeated exactly, or were very slow to integrate. Any others are marked as still changing if their deposit varied by over 5% plus 0.005 atoms a nm² in the last 30, unless they swing. A swing's mean can depend on the time steps. Bare foreign adatoms that are under 1e-20 a site name no solid, unless the face also holds islands of them, or bare carbon chains.", "crowding": "A fragment's binding weakens as in DFT's layers of it, or of one with the same two or more atoms other than H, and steeply beyond the densest, which a small cell can make too sharp for a large ligand. Any other, and NH3, is raised by the layer's spreading pressure times its van der Waals footprint, and if it's volatile by at most its binding. Any attraction in DFT's layers is left out, unless single atoms gather into islands. A gas with a calculated vapour pressure counts as volatile above 1e-4 Pa, a sharp switch that can itself start or stop the growth. Only this cycle's own layers lend their curves, so another cycle on this face may crowd the same fragment differently. A molecule that may lie on top of the layer takes almost no room, so one that evaporates slowly can pile up past a layer. A metal complex's saddle is raised as its reactants are, and any other by the mean of its two sides. There are no hydrogen bonds between unlike species, so NH3 and H2O are hindered too much. In 5678 of our rev-vdW-DF2 calculations of a fragment or a saddle in a layer of another, made after this rule was chosen, the mean rise was 0.52 eV, and 0.80 eV by this rule, whose mean error was 0.50 eV (77% of the rises' mean size). 40% of those layers were of O, CO, Cl or F, and 75% on pure metals. A full layer can jam, since a step's products need their whole size in it, which can give a false lack of growth. Growth can be very sensitive to those sizes: making one residue 7% smaller cut one cycle's a hundredfold, and giving fragments that differ only in H their own sizes, in place of one, moved some onsets by over 200 K, in several functionals alike. The model also assumes that H crowds only H, that bare metal atoms crowd only each other, that a co-reactant's own O, N, halogen, Si, B, Al or Zn species crowd only each other (but for O beside a halide or oxide precursor), and that all the rest crowd each other. In DFT's layers those groups do crowd each other. The assumption stands in for a real layer's defects and for reactions on top of it, so the groups' amounts can add up to more than a real face holds. One further run has a single group."}, "checks_against_measurements": ["This model missed our pass mark against published processes (70% of each outcome right, and temperatures within 50 K, better than guessing their median and 75% in order). So did an earlier version, whose cases guided its changes. It ran at its own doses, on flat faces, and is fitted to no case, but wasn't built blind to any. Growth counted, self-limited or not, at any temperature that the paper tried, unless one foreign solid stayed favoured. The figures are rev-vdW-DF2's. Its new cases are too few for a pass. Of 6 processes that grew the metal, it grew it in 3, but all of those are just old cases with one more dose. In 6 that grew an oxide or a nitride, it grew no metal, but nothing else either. For 7 precursors, its temperatures of decomposition were a mean 219 K from the published ones (42% of the absolute temperature; +162 K with its sign), or 120 K (23%; +40 K) if their carbon can become graphite, against 85 K for guessing their median. Many of the published ones are only upper bounds, and one is disputed. On the old cases, which are no test of the changes, it grew the metal in 19 of the 24 that did (RPBE in 4, and rev-vdW-DF2 in 2 if every adsorbate crowds every other), and wrongly in 3 of the 11 that didn't. It was off by 78 K (16%; +58 K) in 18 lowest reported temperatures of growth, against 47 K for guessing, and by 267 K (50%; +255 K) in 8 of decomposition, or 126 K (24%; +37 K) with graphite, against 86 K. Temperatures outside 50 to 650 °C count as those ends, and without graphite 9 of the 15 precursors didn't decompose below 650 °C. Most of the processes that grew the metal burn the ligands of Ru, Rh or Ir, and none confirms the model's growth from a chloride, or of a silicide or an aluminide.", "The model also missed our pass mark on published processes for Co, Cu, Ni, Pt, W and four nitrides, with no silicide or aluminide among them. They were listed beforehand, but the model was then changed after runs on closely related cycles, and a few weren't calculated. In rev-vdW-DF2 it grew the metal in 13 of 15 that did (7 if every adsorbate crowds every other, and 4 in RPBE), though two of those were only a Cu precursor's own decomposition. The count stayed at 13 until more of nitrogen's steps were added, which made it 14, but that came after these results had been seen, so the gain is no test. It grew the metal in just 2 of 12 more that had been set aside as poorer tests. It grew a conducting nitride in 2 of 10 that did, and only from 450 °C. Of 28 that gave an oxide, another nitride or nothing, it wrongly grew the conductor in 11 (4 with that crowding), and nothing in 14. With O₂ or O₃ as the only co-reactant, all 12 processes of Co, Cu, Ni and W really gave oxides, but it gave the metal in 7. It was off by a mean 122 K (23% of the absolute temperature; +89 K with its sign) in 11 lowest reported temperatures of growth, most of all on the nitrides, against 79 K for guessing their median. In 11 temperatures of decomposition, many only bounds and none on Cu or Ni, it was off by 264 K (51%; +264 K), or 135 K (26%; +84 K) with graphite, against 66 K. Those figures count as 650 °C the 2 that didn't grow below that, and the 7 that didn't decompose (1 with graphite).", "Against the tabulated enthalpies of 26 whole reactions of 12 precursors (halides, carbonyls and RuO₄), for each molecule of precursor, the mean absolute error was 1.57 eV (47% of the mean size) in rev-vdW-DF2, 1.59 (47%) in r²SCAN+rVV10, 1.94 (57%) in optB88-vdW and 1.76 (52%) in RPBE. Every one was too far uphill in every method, so the methods' spread doesn't show this error. VASP repeated three of them in all but RPBE, and was a further 0.05 to 0.36 eV uphill (2% to 13% of the error). In rev-vdW-DF2, 93 differences between them of over 0.3 eV (5.1 on average) were 15% off, and 95% had the right sign. So rev-vdW-DF2 missed our pass mark (0.5 eV and 15%). For 3 that burn two precursors' ligands, the mean absolute error was 5.53 eV (8.9% of the mean size) in rev-vdW-DF2, 4.46 (7.1%) in r²SCAN+rVV10, 5.67 (9.1%) in optB88-vdW and 4.88 (7.8%) in RPBE. So rev-vdW-DF2 missed our pass mark (the same).", "Against 15 barriers of small molecules on Ru, Rh, Ir and NiAl, derived from measurements (three are those of functionals that match molecular beams, one of them RPBE), the mean absolute error was 0.41 eV (46% of the mean size) in rev-vdW-DF2, 0.50 (55%) in r²SCAN+rVV10, 0.35 (39%) in optB88-vdW and 0.16 (18%) in RPBE. On average rev-vdW-DF2 put the 7 from the gas 0.56 eV (77%) too low, the 5 splittings on the surface 0.29 eV (31%) too low and the 3 recombinations 0.28 eV (22%) too high. In rev-vdW-DF2, 29 differences between them of over 0.2 eV (0.87 on average) were 58% off, and 86% had the right sign. So rev-vdW-DF2 missed our pass mark (0.2 eV and 25%, with differences under 50% off and 85% right in sign). RPBE met it. Trends between faces are barely tested. No measured case had a halogen, a precursor or a large ligand, or was on Mo or a silicide.", "Against 9 binding energies of H, O and small molecules on Ru, Rh and Ir, derived from measurements, the mean absolute error was 0.33 eV (29% of the mean size) in rev-vdW-DF2, 0.49 (43%) in r²SCAN+rVV10, 0.33 (29%) in optB88-vdW and 0.29 (25%) in RPBE. In rev-vdW-DF2, all of them were too strong. RPBE's error is mostly that of NH₃ and two alkanes, which it binds too weakly or not at all. In rev-vdW-DF2, 7 differences between them of over 0.2 eV (0.61 on average) were 25% off, and 100% had the right sign. So rev-vdW-DF2 missed our pass mark (0.2 eV and 25%, with differences under 50% off and 85% right in sign). Trends between faces are barely tested. No measured case had a halogen, a precursor or a large ligand, or was on Mo or a compound."], "this_network": {"fragments": 27, "steps": {"with a saddle": 38, "with an estimated top": 2, "dropped, since a fragment of theirs falls apart by itself": 1}, "layers": 4}, "how_steps_are_given": "Each functional's list is the reaction energy and the barrier (electronic, in eV), and log10 of the rate constant per second at 200, 300 and 400 °C. All are for the bare face, and count from reactants that lie apart, so crowding changes them. A rate is the constant times each reactant's coverage, and a landing's is for one site at its dose's pressure. The bonds and the prefactor are rev-vdW-DF2's, and the prefactor goes with the electronic barrier at 300 °C. The lists of fastest steps rank only scissions, chosen transfers and desorption, and not additions or most other reverse steps, which may be faster.", "cycle": {"simulation": "rev-vdW-DF2's at 400 °C", "outcome": "no growth of W", "route": "A closed route for one unit of film, which doesn't run at any useful rate. It's pieced together from the commonest steps in any of that simulation's cycles, with a preference for taking up a co-reactant and for ordinary by-products.", "net": {"reaction": "WOF4(g) + 3 H2(g) → W(s) + H2O(g) + 4 HF(g)", "electronic energy, and free energy at 200, 300 and 400 °C with each gas at 1 bar, in eV": {"rev-vdW-DF2": [2.08, 1.66, 1.48, 1.31], "r²SCAN+rVV10": [2.08, 1.66, 1.49, 1.32], "optB88-vdW": [2.51, 2.09, 1.92, 1.75], "RPBE": [2.08, 1.66, 1.48, 1.31]}, "agreement": "The functionals agree on the sign at 300 °C, where they differ by up to 0.44 eV, or 28% of its mean size.", "by_other_methods": {"about": "Enthalpy at 298 K, partly from measurement. The gases and the solid's free atoms are in each method, in Gaussians, with rev-vdW-DF2's vibrations. The atoms condense by their elements' measured enthalpies of sublimation (CRC Handbook, 2000), and a compound forms from its elements in rev-vdW-DF2. It has no spin–orbit coupling, whose lowering of a heavy atom would put deposition further downhill. No rate or simulation uses it. Against the tabulated enthalpies of 12 reductions of gaseous halides and oxides by H₂, the mean absolute error was 0.46 eV (20% of the mean size) in ωB97M-V, 0.55 (23%) in ωB97M(2) and 0.35 (15%) in CCSD(T). So ωB97M-V missed our pass mark (0.5 eV and 15%). On the 26 reactions by which the slabs' methods were checked, the mean absolute error was 0.72 eV (21% of the mean size) in ωB97M-V, 0.85 (25%) in ωB97M(2) and 0.32 (9.4%) in CCSD(T). On the 3 that burn ligands, the mean absolute error was 1.68 eV (2.7% of the mean size) in ωB97M-V, 1.68 (2.7%) in ωB97M(2) and 0.32 (2.1%) in CCSD(T) (on the 1 that gave a value). No scored case had Rh or Ir.", "enthalpy_at_25_°C_eV": {"CCSD(T)": 1.46, "ωB97M-V": 1.2, "ωB97M(2)": 1.86}}}, "doses": [{"dose": "WOF4", "sum": "WOF4(g) → W(s) + 4 F* + O*", "steps": [{"step": "WOF4(g) → WOF4*", "rev-vdW-DF2": [-2.87, 0.0, 3.7, 3.6, 3.6], "r²SCAN+rVV10": [-3.4, 0.0, 3.7, 3.6, 3.6], "optB88-vdW": [-2.9, 0.0, 3.7, 3.6, 3.6], "RPBE": [-1.44, 0.0, 3.7, 3.6, 3.6]}, {"step": "WOF4* → WOF3* + F*", "rev-vdW-DF2": [-0.76, 0.15, 11.4, 11.7, 11.9], "r²SCAN+rVV10": [-0.8, 0.19, 11.0, 11.4, 11.6], "optB88-vdW": [-0.76, 0.14, 11.5, 11.7, 11.9], "RPBE": [-0.79, 0.07, 12.3, 12.4, 12.5], "bonds_at_the_saddle": "W–F 2.90 Å", "log10_prefactor": 13.0}, {"step": "WOF3* → WOF2* + F*", "rev-vdW-DF2": [0.15, 0.78, 4.7, 6.2, 7.2], "r²SCAN+rVV10": [0.18, 0.82, 4.3, 5.8, 6.9], "optB88-vdW": [0.15, 0.77, 4.8, 6.2, 7.2], "RPBE": [0.14, 0.76, 5.0, 6.4, 7.4], "bonds_at_the_saddle": "W–F 2.53 Å", "log10_prefactor": 13.0}, {"step": "WOF2* → WF2* + O*", "rev-vdW-DF2": [-0.64, 0.33, 9.1, 9.7, 10.2], "r²SCAN+rVV10": [-0.76, 0.27, 9.8, 10.3, 10.6], "optB88-vdW": [-0.6, 0.35, 8.9, 9.5, 10.0], "RPBE": [-0.41, 0.48, 7.5, 8.4, 9.0], "bonds_at_the_saddle": "W–O 2.62 Å", "log10_prefactor": 12.6}, {"step": "WF2* → WF* + F*", "rev-vdW-DF2": [0.23, 0.71, 5.9, 7.2, 8.1], "r²SCAN+rVV10": [0.23, 0.79, 5.0, 6.5, 7.5], "optB88-vdW": [0.23, 0.71, 5.9, 7.2, 8.2], "RPBE": [0.08, 0.51, 8.1, 9.0, 9.7], "bonds_at_the_saddle": "W–F 2.59 Å", "log10_prefactor": 13.5}, {"step": "WF* → W* + F*", "rev-vdW-DF2": [0.62, 0.96, 2.4, 4.1, 5.4], "r²SCAN+rVV10": [0.65, 1.06, 1.3, 3.2, 4.6], "optB88-vdW": [0.61, 0.93, 2.6, 4.4, 5.6], "RPBE": [0.86, 1.13, 0.5, 2.6, 4.1], "bonds_at_the_saddle": "W–F 3.23 Å", "log10_prefactor": 12.5}, {"step": "W* → W(s)", "reaction_energy_eV": {"rev-vdW-DF2": -1.3, "r²SCAN+rVV10": -1.36, "optB88-vdW": -1.22, "RPBE": -1.2}}]}, {"dose": "H2", "sum": "3 H2(g) + 4 F* + O* → H2O(g) + 4 HF(g)", "steps": [{"step": "H2(g) → H2*", "times": "3", "rev-vdW-DF2": [-0.43, 0.0, 5.8, 5.7, 5.7], "r²SCAN+rVV10": [-0.58, 0.0, 5.8, 5.7, 5.7], "optB88-vdW": [-0.37, 0.0, 5.8, 5.7, 5.7], "RPBE": [-0.25, 0.0, 5.8, 5.7, 5.7]}, {"step": "H2* + O* → OH* + H*", "times": "3", "rev-vdW-DF2": [0.26, 1.04, 2.1, 3.9, 5.2], "r²SCAN+rVV10": [0.2, 1.09, 1.5, 3.5, 4.8], "optB88-vdW": [0.27, 1.05, 1.9, 3.8, 5.1], "RPBE": [0.28, 1.07, 1.7, 3.6, 4.9], "bonds_at_the_saddle": "H–H 1.17 Å, H–O 1.13 Å", "log10_prefactor": 13.0}, {"step": "OH* + F* → HF* + O*", "times": "4", "rev-vdW-DF2": [0.33, 0.34, 9.9, 10.4, 10.7], "r²SCAN+rVV10": [0.4, 0.4, 9.2, 9.8, 10.2], "optB88-vdW": [0.37, 0.37, 9.5, 10.1, 10.4], "RPBE": [0.15, 0.27, 10.6, 11.0, 11.2], "bonds_at_the_saddle": "F–H 1.10 Å, H–O 1.28 Å", "log10_prefactor": 13.4}, {"step": "HF* → HF(g)", "times": "4", "rev-vdW-DF2": [0.31, 0.31, 11.0, 11.5, 11.8], "r²SCAN+rVV10": [0.41, 0.41, 9.9, 10.6, 11.1], "optB88-vdW": [0.31, 0.31, 11.0, 11.5, 11.8], "RPBE": [0.04, 0.04, 13.0, 13.1, 13.1], "log10_prefactor": 14.2}, {"step": "2 OH* → H2O* + O*", "rev-vdW-DF2": [0.03, 0.4, 9.6, 10.2, 10.6], "r²SCAN+rVV10": [0.12, 0.45, 9.1, 9.7, 10.2], "optB88-vdW": [0.03, 0.43, 9.3, 10.0, 10.4], "RPBE": [-0.22, 0.36, 10.1, 10.6, 10.9], "bonds_at_the_saddle": "O–H 1.19 Å, H–O 1.23 Å", "log10_prefactor": 13.7}, {"step": "H2O* → H2O(g)", "rev-vdW-DF2": [0.72, 0.72, 8.2, 9.3, 10.1], "r²SCAN+rVV10": [0.86, 0.86, 6.7, 8.2, 9.1], "optB88-vdW": [0.72, 0.72, 8.2, 9.4, 10.1], "RPBE": [0.33, 0.33, 12.4, 12.8, 13.1], "log10_prefactor": 15.7}, {"step": "H* + O* → OH*", "times": "3", "rev-vdW-DF2": [1.28, 1.82, -5.5, -2.1, 0.2], "r²SCAN+rVV10": [1.41, 1.96, -6.9, -3.3, -0.8], "optB88-vdW": [1.27, 1.85, -5.8, -2.4, 0.0], "RPBE": [1.29, 1.79, -5.1, -1.8, 0.5], "bonds_at_the_saddle": "O–H 1.16 Å", "log10_prefactor": 13.9}]}]}, "competing_reactions": {"fastest_steps_of_each_reactant_and_ligand": {"WOF4*": [{"step": "WOF4* → WOF3* + F*", "values": "as above"}, {"step": "WOF4* → WF4* + O*", "rev-vdW-DF2": [-0.96, 0.14, 11.0, 11.2, 11.4], "r²SCAN+rVV10": [-1.1, 0.08, 11.6, 11.7, 11.8], "optB88-vdW": [-0.94, 0.15, 10.8, 11.1, 11.3], "RPBE": [-0.91, 0.2, 10.4, 10.7, 11.0], "bonds_at_the_saddle": "W–O 2.47 Å", "log10_prefactor": 12.5}, {"step": "WOF4* + H* → WOF3* + HF*", "note": "Its top is the highest of several saddles.", "rev-vdW-DF2": [0.85, -7.9, -4.2, -1.6], "r²SCAN+rVV10": [1.02, 2.15, -9.0, -5.0, -2.3], "optB88-vdW": [0.88, 2.11, -8.6, -4.7, -2.0], "RPBE": [0.65, 2.21, -9.6, -5.6, -2.8], "bonds_at_the_saddle": "W–F 2.18 Å, F–H 1.16 Å", "log10_prefactor": 13.8}, {"step": "WOF4* → WOF4(g)", "rev-vdW-DF2": [2.87, 2.87, -12.5, -7.3, -3.7], "r²SCAN+rVV10": [3.4, 3.4, -18.1, -12.0, -7.7], "optB88-vdW": [2.9, 2.9, -12.8, -7.6, -3.9], "RPBE": [1.44, 1.44, 2.7, 5.2, 7.0], "log10_prefactor": 17.9}], "H2*": [{"step": "H2* → 2 H*", "rev-vdW-DF2": [-1.03, 0.04, 13.0, 13.1, 13.0], "r²SCAN+rVV10": [-1.21, 0.02, 13.0, 13.1, 13.1], "optB88-vdW": [-1.0, 0.06, 12.9, 12.9, 12.9], "RPBE": [-1.01, 0.05, 13.0, 13.0, 13.0], "bonds_at_the_saddle": "H–H 1.05 Å", "log10_prefactor": 13.4}, {"step": "H2* → H2(g)", "rev-vdW-DF2": [0.43, 0.43, 10.3, 11.0, 11.5], "r²SCAN+rVV10": [0.58, 0.58, 8.8, 9.7, 10.4], "optB88-vdW": [0.37, 0.37, 11.0, 11.5, 11.9], "RPBE": [0.25, 0.25, 12.2, 12.6, 12.8], "log10_prefactor": 14.8}, {"step": "H2* + F* → HF* + H*", "rev-vdW-DF2": [0.59, 0.84, 3.8, 5.3, 6.3], "r²SCAN+rVV10": [0.6, 0.93, 2.7, 4.4, 5.6], "optB88-vdW": [0.65, 0.86, 3.5, 5.1, 6.2], "RPBE": [0.43, 0.77, 4.5, 5.9, 6.8], "bonds_at_the_saddle": "H–H 1.17 Å, H–F 1.08 Å", "log10_prefactor": 12.7}]}, "the_precursor_alone": {"about": "One dose and purge of the precursor on the clean face at 400 °C, in rev-vdW-DF2's simulation.", "gases_given_off_less_taken_up_per_nm2": {"WOF4(g)": -49, "WF6(g)": 26, "WO2F2(g)": 18, "WF5(g)": 0.071}, "left_on_each_nm2": {"O*": 13, "F*": 0.09}, "doubt": "For its gases to leave at 400 °C, the model's crowding has to weaken their binding: WO2F2's by at least 1.2 eV. On a real face they may stay, or react in another way.", "one_of_its_routes": "WOF4(g) → 1/2 WF6(g) + 1/2 WO2F2(g)", "steps": [{"step": "WOF4(g) → WOF4*", "values": "as above"}, {"step": "WOF4* → WF4* + O*", "times": "1/2", "values": "as above"}, {"step": "WOF4* → WOF3* + F*", "times": "1/2", "values": "as above"}, {"step": "WOF3* → WOF2* + F*", "times": "1/2", "values": "as above"}, {"step": "WF4* + F* → WF5*", "times": "1/2", "rev-vdW-DF2": [0.54, 0.82, 2.9, 4.5, 5.5], "r²SCAN+rVV10": [0.55, 0.82, 2.9, 4.5, 5.5], "optB88-vdW": [0.55, 0.83, 2.9, 4.4, 5.5], "RPBE": [0.55, 0.9, 2.1, 3.8, 5.0], "bonds_at_the_saddle": "W–F 2.09 Å", "log10_prefactor": 11.7}, {"step": "WF5* + F* → WF6*", "times": "1/2", "rev-vdW-DF2": [1.99, 1.99, -7.1, -3.3, -0.6], "r²SCAN+rVV10": [2.14, 2.14, -8.7, -4.6, -1.7], "optB88-vdW": [1.86, 1.86, -5.7, -2.1, 0.4], "RPBE": [1.49, 1.49, -2.4, 0.1, 1.9], "bonds_at_the_saddle": "W–F 2.18 Å", "log10_prefactor": 14.2}, {"step": "WF6* → WF6(g)", "times": "1/2", "rev-vdW-DF2": [1.14, 1.14, 3.7, 5.6, 7.0], "r²SCAN+rVV10": [1.62, 1.62, -1.5, 1.4, 3.4], "optB88-vdW": [1.32, 1.32, 1.8, 4.1, 5.7], "RPBE": [0.17, 0.17, 13.0, 13.1, 13.1], "log10_prefactor": 15.7}, {"step": "WOF2* + O* → WO2F2*", "times": "1/2", "rev-vdW-DF2": [0.53, 0.8, 4.1, 5.6, 6.6], "r²SCAN+rVV10": [0.55, 0.81, 4.0, 5.5, 6.5], "optB88-vdW": [0.56, 0.8, 4.1, 5.6, 6.6], "RPBE": [0.66, 0.78, 4.3, 5.8, 6.8], "bonds_at_the_saddle": "W–O 2.71 Å", "log10_prefactor": 12.6}, {"step": "WO2F2* → WO2F2(g)", "times": "1/2", "rev-vdW-DF2": [3.74, 3.74, -21.5, -14.7, -9.9], "r²SCAN+rVV10": [4.34, 4.34, -27.9, -20.0, -14.4], "optB88-vdW": [3.7, 3.7, -21.0, -14.3, -9.6], "RPBE": [2.24, 2.24, -5.5, -1.5, 1.3], "log10_prefactor": 18.2}]}, "by_thermodynamics": {"about": "Each reactant's most favourable overall reaction by itself or with the film, whatever its rate, among the calculated solids and this network's gases, by rev-vdW-DF2's free energy at 300 °C.", "WOF4": "none", "H2": "none"}, "decomposition_in_the_gas": {"method": "Single points in Gaussian bases in our DFT code, on PBE0-D3(BJ) structures, for the single steps that a search with the learned potential OrbMol-v2 found likeliest. Saddles have transition-state theory's rates, and bonds that break without one a ceiling, from rejoining at every collision. The rates are for 10 Pa of the vapour in 100 Pa of N2, and are forward ones alone, so less is lost where the products rejoin. Surfaces, chains and routes of several steps aren't counted, and can be far faster. Against 5 measured rates of silanes' and aluminium alkyls' eliminations at high pressure, the rates were off by a mean factor of 18.1 in ωB97M-V, 19.8 in PBE0-D3(BJ) and 86.0 in r²SCAN-D4. As free-energy barriers, in ωB97M-V, 8 differences between them of over 0.2 eV (0.68 on average) were 29% off, and 100% had the right sign. So ωB97M-V missed our pass mark (tenfold, with differences under 50% off and 85% right in sign). No transition metal's rate was checked, nor the slowing at low pressure. These rates aren't in the simulation.", "WOF4": {"fastest_at_400_°C": "WOF4 → WOF3 + F", "log10 of a ceiling on the calculated channels' forward rate per second at 200, 300 and 400 °C": {"ωB97M-V": [-39.7, -29.6, -22.5], "PBE0-D3(BJ)": [-39.5, -29.4, -22.4], "r²SCAN-D4": [-42.5, -31.9, -24.5], "ωB97M(2)": [-40.7, -30.4, -23.2], "CCSD(T)": [-40.8, -30.5, -23.3]}}, "H2": {"fastest_at_400_°C": "H2 → 2 H", "log10 of a ceiling on the calculated channels' forward rate per second at 200, 300 and 400 °C": {"ωB97M-V": [-39.8, -31.6, -25.8], "PBE0-D3(BJ)": [-38.0, -30.1, -24.5], "r²SCAN-D4": [-39.4, -31.3, -25.6], "ωB97M(2)": [-39.8, -31.6, -25.8], "CCSD(T)": [-40.2, -31.9, -26.1]}}}}, "simulated_growth": {"about": "Simulated every 25 °C. Growth is the metal's atoms a nm² in the last cycle, and counts from 0.15. It's unlimited, as in chemical vapour deposition, if it's over 30 or if a dose of the precursor by itself still deposits over a quarter as much after 200 to 1,900 s of it, on the shared steps, which lack any traps or routes that this cycle's add. That deposit may then still be changing, by tenfold or more. What one reactant deposits otherwise is named at about that share, and etching is a net loss of the metal. Such rates assume an endless supply of gas. Self-limited growth needn't be saturated, since the cycle may clear the residues that stop a reactant by itself. A window is where growth is self-limited, the metal's share of the deposit is within 9 at.% of the film's, the precursor doesn't go on depositing with its residues, and no foreign solid is named. One is named only if it's favoured at the end of every dose (in unlimited growth, of the precursor's), among the elements and the incomplete set of compounds, nearly all binary, that were calculated. The face also has to hold over one atom a nm² of each of its foreign elements, even if only in whole ligands, so a solid may be favoured within a window too. Of several, the one that gains most for each of its atoms is named, though another may be more stable. All four functionals put every checked deposition from a halide, a carbonyl or RuO4 too far uphill, by about half of its enthalpy's mean size, so a lack of growth, or etching, may be false even where they agree.", "doubt": "WO2F2 leaves as fast as its vapour pressure in the model allows at 200 to 250 °C in r²SCAN+rVV10; 175 to 200 °C in optB88-vdW. That rate is an upper bound, and the pressure can be several powers of ten off, so any etching, onset or end of growth there is unsure. Up to 400 °C the film is etched as WO2F2 in only some functionals (400 °C in RPBE), so that may be their error. Near or below the simulated amounts of O*, DFT's layers rebuild the face or react, so their saturation is unsure, and a real face may go on reacting.", "rev-vdW-DF2": {"outcomes": {"50 to 625 °C": "no growth of W", "650 °C": "etching"}, "°C": [100, 150, 200, 250, 300, 350, 400], "W in a cycle": [0, 0.011, 0, 0, 0, 0.0063, 0.0092], "W from the precursor alone": [0, 0.013, 0.026, 0, 0, 0, 0], "still_changing_in_the_last_cycle": "175 °C", "at_400_°C_where_the_cycles_give_no_growth": {"left_on_each_nm2": {"O*": 13}}}, "r²SCAN+rVV10": {"outcomes": {"50 to 650 °C": "no growth of W"}, "°C": [100, 150, 200, 250, 300, 350, 400], "W in a cycle": [0, 0, 0, 0, 0, 0, 0], "W from the precursor alone": [0, 0, 0.024, 0.0093, 0, 0, 0], "at_400_°C_where_the_cycles_give_no_growth": {"left_on_each_nm2": {"O*": 14}, "most_limiting_step": "WF5* + F* → WF6*, in the dose and purge of WOF4. Its barrier on the bare face is 2.14 eV. Made ten times faster both ways, it raises the growth a few cycles later from 1.2e-05 to 6.9e-05, the most of 19 tried that pile up no residue. Over the last 20 of 200 more cycles the mean growth is 0.00012 with that haste, and 1.2e-05 without."}}, "optB88-vdW": {"outcomes": {"50 to 600 °C": "no growth of W", "625 to 650 °C": "etching"}, "°C": [100, 150, 200, 250, 300, 350, 400], "W in a cycle": [0, 0.01, 0, 0, 0, 0.0084, 0.011], "W from the precursor alone": [0, 0.0091, 0.025, 0, 0, 0, 0], "still_changing_in_the_last_cycle": "175 °C", "at_400_°C_where_the_cycles_give_no_growth": {"left_on_each_nm2": {"O*": 13}}}, "RPBE": {"outcomes": {"50 to 375 °C": "no growth of W", "400 to 650 °C": "etching"}, "°C": [100, 150, 200, 250, 300, 350, 400], "W in a cycle": [0, 0.0067, 0, 0.012, 0.052, 0.075, -0.22], "W from the precursor alone": [0, 0.025, 0.019, 0, 0, -0.017, -0.23], "at_375_°C_where_the_cycles_give_no_growth": {"left_on_each_nm2": {"O*": 9.6}}}, "rev-vdW-DF2, if every adsorbate crowds every other": {"50 to 625 °C": "no growth of W", "650 °C": "etching"}, "rev-vdW-DF2, if a metal atom can join or leave the film with one halogen, as at a kink": {"50 to 575 °C": "no growth of W", "600 to 650 °C": "etching"}}, "one_simulated_cycle": {"about": "Cycle 21 of rev-vdW-DF2's simulation at 400 °C, on each nm². Only the largest amounts are given.", "doses": [{"dose": "WOF4", "gases_given_off_less_taken_up": {"WOF4(g)": -29, "WO2F2(g)": 14, "WF6(g)": 14, "WF5(g)": 0.034}, "left_after_its_purge": {"O*": 13, "F*": 0.092}}, {"dose": "H2", "gases_given_off_less_taken_up": {"HF(g)": 0.092, "H2(g)": -0.046}, "left_after_its_purge": {"O*": 13}}]}, "simulated_window_up_to_400_°C": {"rev-vdW-DF2": "none", "r²SCAN+rVV10": "none", "optB88-vdW": "none", "RPBE": "none", "agreement": "No functional has one.", "rev-vdW-DF2, if every adsorbate crowds every other": "none", "rev-vdW-DF2, if a metal atom can join or leave the film with one halogen, as at a kink": "none"}}